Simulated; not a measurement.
{"formula": "Sc3PN", "space_group": "Cmcm", "property": "electric field gradients and quadrupole couplings", "method": {"name": "r²SCAN", "program": "dft", "known_error": "In our tests on 74 crystals, none a known magnet or with a U, 83 quadrupole couplings lay typically 10% from the measured ones, but small ones can be far off, and in four salts with nearly degenerate d orbitals Fe's Mössbauer splittings were mostly 1.6 to 3 times too large."}, "notes": ["The gradients are for atoms at rest. Vzz is the tensor's principal value of largest size. A coupling is the size of eQVzz/h, for the isotope's tabulated quadrupole moment Q (Stone, IAEA, INDC(NDS)-0833, 2021). A site's number counts its element's sites in the structure's order.", "The gradients are those of the magnetic state, whose order, uneven filling of the orbitals or slight distortion can give a site a gradient or an asymmetry that the structure's symmetry forbids. Where it makes a site's atoms differ, the largest is given. An NQR line leaves out the hyperfine field of that order, which would split it."], "caution": "Some of these results are doubtful; see the notes after them.", "values": {"sites": {"Sc1": {"Vzz_1e21_V_per_m2": -5.59, "asymmetry": 0.67, "Vzz_axis": "along c", "isotope": "45Sc", "quadrupole_coupling_size_MHz": 29.7, "highest_NQR_line_MHz": 6.07}, "Sc2": {"Vzz_1e21_V_per_m2": 2.14, "asymmetry": 0.29, "Vzz_axis": "at 88° to its shortest bond (to N)", "isotope": "45Sc", "quadrupole_coupling_size_MHz": 11.4, "highest_NQR_line_MHz": 2.42}, "P": {"Vzz_1e21_V_per_m2": -2.88, "asymmetry": 0.07}, "N": {"Vzz_1e21_V_per_m2": -1.28, "asymmetry": 0.67, "isotope": "14N", "quadrupole_coupling_size_MHz": 0.633, "highest_NQR_line_MHz": 0.582}}}, "structure": {"cell": {"a": 3.459, "b": 10.921, "c": 8.33}, "sites": [["Sc", "4c", 0, 0.0625, 0.25], ["Sc", "8f", 0, 0.3706, 0.0525], ["P", "4c", 0, 0.7461, 0.25], ["N", "4a", 0, 0, 0]], "relaxed_in": "r²SCAN", "starting_structure": "a calculated one, made by putting other elements into a structure from the Materials Project or the Crystallography Open Database and relaxing it with the learned potential PET-OMat"}, "ground_state": {"method": "r²SCAN", "program": "dft", "energy_above_hull_meV_per_atom": 46, "magnetic_order": "antiferromagnetic"}, "notes_on_the_results": {"notes": ["At P and N, a coarser mesh of k-points may change the gradient by up to a quarter, or by 0.04 × 10²¹ V/m² where it is small.", "The remaining notes are on the crystal's structure and ground state.", "Each spin is spread over several atoms or lies between them. The spin density's absolute value adds up to 1.06 μB per formula unit, and the moments within atomic spheres, without their signs, to 0.37. The state that counts as parallel spins has a net moment of 0.41 μB per formula unit. DFT often gives a metal weak moments that the real one lacks, so this one's may not be real.", "Another opposed order of its spins, which wasn't relaxed, may lie as low, and would have somewhat different moments and bands."]}, "run_times": {"this_property": ["r²SCAN single point with electric field gradients, 2 runs (20 atoms, spin-polarised): 4.9 min (280 k-points) and 15 min (630 k-points) on 4 vCPUs (Intel Xeon)."]}}